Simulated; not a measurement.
{"guest": "Si", "face": "Ir(111)", "about": "Si in place of Ir, from the face inwards. That bears on whether it gathers at the face of a growing film of Ir, or is buried in it. The face was cut from the crystal with a = 3.86 Å.", "method": "Plane-wave PAW DFT in VASP 6.6.1, with its usual datasets at 450 eV. rev-vdW-DF2 made the structures, from the proposals of the learned potential PET-MAD. RPBE, BEEF-vdW and r²SCAN+rVV10 are single points on those, with all lengths scaled to each one's own lattice. The face is an ideal one, in a small cell with no other defect, and energies are electronic unless they say otherwise. The slab is Ir54, 11.1 Å thick with its lowest 18 atoms held, in a cell of 0.58 nm² by 24.6 Å. Its k-mesh is 3×3 for structures and 4×4 shifted for energies, which are extrapolated from a Gaussian smearing of 0.2 eV, and have a dipole correction. The slab's runs have no spin, and each state was tested for a magnet from one start in rev-vdW-DF2. Against rev-vdW-DF2's, lengths are +0.7% in RPBE, +0.6% in BEEF-vdW, -0.4% in r²SCAN+rVV10. The guest is counted from solid Si, and the atom that it replaces from solid Ir.", "search": "One Ir atom was replaced in each of 3 of its planes. At each site, PET-MAD relaxed 32 starts up to 1.5 Å off the site, and DFT the lowest one or two that stayed within 2.4 Å of it and left the other atoms on theirs. Any structure in which whole planes of the film had slid was set aside, even if lower, since these values are for the unfaulted film. The guest may be lower between the atoms, on top of the face, or where a neighbour has filled the site, none of which is sought here, and nor is any barrier.", "known_errors": ["Our check against measurements, mostly quoted ones, had only lone atoms in pure metals, with no halogen and only two on a lattice site. It added the interstitials' zero-point energies. For the deepest H's energy against the enthalpy of solution in the bulk, in 14 cases (H), rev-vdW-DF2 was off by a mean 0.11 eV (24% of their mean size), and by 21% in the changes between them, which met our mark. The first figure is 42% in RPBE, 52% in BEEF-vdW and 23% in r²SCAN+rVV10. For the face's state against the deepest, beside the enthalpy of segregation, in 15 cases (C, S, Si and H), rev-vdW-DF2 was off by a mean 0.29 eV (23% of their mean size), and by 56% in the changes between them, which missed our mark. The first figure is 25% in RPBE, 25% in BEEF-vdW and 30% in r²SCAN+rVV10. Those on a lattice site were off by 0.70 eV (50%) and 0.75 eV (79%), against measurements that we had marked beforehand as weak.", "In random samples, the differences between a case's states and tops moved by a mean 0.01 eV (1% of their mean size) and at most 0.10 eV, in 174 cases, with two more k-points each way in rev-vdW-DF2. Lone atoms' formation energies then moved by a mean 0.01 eV (1% of their mean size) and at most 0.14 eV, in 171 cases. The Bader charges' grid wasn't tested.", "Our DFT code, a second code with its own datasets, differed on the energies between states and tops by a mean 0.02 eV (1% of their mean size) and at most 0.14 eV, in 122 cases, and in r²SCAN+rVV10 by a mean 0.02 eV (1% of their mean size) and at most 0.15 eV, in 122 cases. It didn't repeat the formation energies.", "On lattice sites, a larger slab moved those differences in rev-vdW-DF2 by a mean 0.11 eV (13% of their mean size) and at most 0.53 eV, in 18 cases, and the formation energies by a mean 0.09 eV (5% of their mean size) and at most 0.59 eV, in 20 cases.", "Between the atoms, a larger slab moved those differences in rev-vdW-DF2 by a mean 0.08 eV (4% of their mean size) and at most 0.37 eV, in 9 cases, and the formation energies by a mean 0.05 eV (4% of their mean size) and at most 0.20 eV, in 9 cases.", "With three times the starts, on the same potential, 1 of 119 states and 1 of 15 tops were new or over 0.05 eV lower."], "sites": [{"site_under_the_outermost_atoms_Å": 0.0, "the_guest_lies": "in the site", "formation_energy_eV": {"rev-vdW-DF2": -1.05, "RPBE": -0.97, "BEEF-vdW": -0.98, "r²SCAN+rVV10": -1.14, "range": "0.17 eV, 16% of their mean size", "signs": "agree"}, "energy_over_that_at_4.4_Å_eV": {"rev-vdW-DF2": -0.86, "RPBE": -0.73, "BEEF-vdW": -0.74, "r²SCAN+rVV10": -0.85, "range": "0.13 eV, 16% of their mean size", "signs": "agree"}, "in_rev-vdW-DF2": {"move_off_the_site_Å": 0.07, "height_over_the_clean_face's_outermost_atoms_Å": -0.07, "nearest_neighbours_Å": {"Ir": [2.62, 2.62, 2.63, 2.75, 2.75, 2.75, 2.75, 2.75, 2.75]}, "bader_charge_e": 0.65, "largest_move_of_a_film_atom_Å": 0.03, "it_and_its_neighbours_Å": "Si 0.00 0.00 -0.07; Ir 1.35 0.78 -2.18; Ir 0.00 -1.56 -2.18; Ir -1.36 0.78 -2.18; Ir 2.75 -0.01 0.00; Ir 1.38 -2.38 0.00; Ir 1.36 2.39 0.00; Ir -1.37 2.38 0.00; Ir -1.39 -2.38 0.00; Ir -2.75 -0.01 0.00"}}, {"site_under_the_outermost_atoms_Å": 2.2, "the_guest_lies": "in the site", "formation_energy_eV": {"rev-vdW-DF2": -0.62, "RPBE": -0.7, "BEEF-vdW": -0.69, "r²SCAN+rVV10": -0.81, "range": "0.19 eV, 27% of their mean size", "signs": "agree"}, "energy_over_that_at_4.4_Å_eV": {"rev-vdW-DF2": -0.44, "RPBE": -0.45, "BEEF-vdW": -0.45, "r²SCAN+rVV10": -0.51, "range": "0.07 eV, 15% of their mean size", "signs": "agree"}, "in_rev-vdW-DF2": {"move_off_the_site_Å": 0.07, "height_over_the_clean_face's_outermost_atoms_Å": -2.11, "nearest_neighbours_Å": {"Ir": [2.59, 2.59, 2.59, 2.7, 2.7, 2.7, 2.7, 2.7, 2.7, 2.77, 2.77, 2.77]}, "bader_charge_e": 1.1, "largest_move_of_a_film_atom_Å": 0.05, "it_and_its_neighbours_Å": "Si 0.00 0.00 -2.11; Ir 1.33 -0.77 -0.03; Ir -1.33 -0.77 -0.03; Ir 0.00 1.54 -0.03; Ir -2.70 0.00 -2.19; Ir -1.35 2.34 -2.19; Ir 1.35 2.34 -2.19; Ir 1.35 -2.34 -2.19; Ir -1.35 -2.34 -2.19; Ir 2.70 0.00 -2.19; Ir -1.36 0.78 -4.40; Ir 1.36 0.78 -4.40; Ir 0.00 -1.57 -4.40"}}, {"site_under_the_outermost_atoms_Å": 4.4, "the_guest_lies": "in the site", "formation_energy_eV": {"rev-vdW-DF2": -0.18, "RPBE": -0.25, "BEEF-vdW": -0.24, "r²SCAN+rVV10": -0.3, "range": "0.12 eV, 49% of their mean size", "signs": "agree"}, "in_rev-vdW-DF2": {"move_off_the_site_Å": 0.02, "height_over_the_clean_face's_outermost_atoms_Å": -4.42, "nearest_neighbours_Å": {"Ir": [2.71, 2.71, 2.71, 2.71, 2.71, 2.71, 2.71, 2.71, 2.71, 2.72, 2.72, 2.72]}, "bader_charge_e": 0.92, "largest_move_of_a_film_atom_Å": 0.02, "it_and_its_neighbours_Å": "Si 0.00 0.00 -4.42; Ir 1.35 2.34 -4.40; Ir 2.71 0.00 -4.40; Ir 1.35 -2.34 -4.40; Ir -1.35 2.34 -4.40; Ir 1.36 0.78 -6.63; Ir -1.36 -2.34 -4.40; Ir -2.71 0.00 -4.40; Ir 0.00 -1.57 -6.63; Ir -1.36 0.78 -6.63; Ir 1.35 -0.78 -2.19; Ir 0.00 1.56 -2.19; Ir -1.35 -0.78 -2.19"}}], "run_times": ["rev-vdW-DF2 single points on a crystal at several volumes in VASP, 2 runs (1 to 2 atoms): 359 to 395 s each on 16 vCPUs (AMD EPYC).", "RPBE single points on a crystal at several volumes in VASP, 2 runs (1 to 2 atoms): 23 to 35 s each on 16 vCPUs (AMD EPYC).", "BEEF-vdW single points on a crystal at several volumes in VASP, 2 runs (1 to 2 atoms): 226 to 395 s each on 16 vCPUs (AMD EPYC, Intel Xeon).", "r²SCAN+rVV10 single points on a crystal at several volumes in VASP, 2 runs (1 to 2 atoms): 80 to 367 s each on 16 vCPUs (AMD EPYC).", "a search with the learned potential PET-MAD, 4 runs (54 atoms): 44 to 54 s each on 16 vCPUs (AMD EPYC, Intel Xeon).", "rev-vdW-DF2 relaxation of a slab in VASP, with the learned potential PET-MAD choosing the steps, 5 runs (54 atoms): 716 to 1,068 s each on 16 vCPUs (AMD EPYC).", "rev-vdW-DF2 single point on a slab in VASP, with Bader's charges by critic2, 4 runs (54 atoms): 440 to 635 s each on 16 vCPUs (AMD EPYC, Intel Xeon).", "RPBE, BEEF-vdW and r²SCAN+rVV10 single points on a slab in VASP, 4 runs (54 atoms): 1,881 to 2,808 s each on 16 vCPUs (AMD EPYC).", "rev-vdW-DF2 test for spin in VASP, 4 runs (54 atoms): 1,408 to 2,251 s each on 16 vCPUs (AMD EPYC, Intel Xeon)."]}